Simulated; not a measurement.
{"formula": "ZnInGaO4", "crystal": "ordered InGaZnO4", "space_group": "R3m", "property": "how much a point defect lowers the lattice thermal conductivity", "of": {"defect": "Gd on Ga's site", "site": "3a (0, 0, 0.4313)", "charge": 0, "unpaired_electrons": 0, "guest's_distance_from_that_site_in_r²SCAN_Å": 0.05, "masses_amu": {"Gd": 157.2, "Ga": 69.7}, "1e20_per_cm3_as_percent_of_the_atoms": 0.12}, "series": ["Defects on Ga's site in ordered InGaZnO4, at a charge of 0, as scatterers of heat", "Gd on Ga's site in ordered InGaZnO4, at each charge, as a scatterer of heat", "Gd on Ga's site in different crystals, at a charge of 0, as a scatterer of heat"], "method": {"programs": "VASP 6.6.1 for the forces, phono3py 4.13 for three-phonon scattering and the Boltzmann equation, FourPhonon 1.3 for four-phonon scattering, and our own scripts for the sum over the three lowest branches, isotope scattering (by Tamura's formula), relaxations, force constants and T-matrix", "steps": ["The defect's spin and starting structure were taken from a separate search of ours in VASP, among several structures.", "It was relaxed in r²SCAN in supercells of 63 and 175 sites, and from r²SCAN's structure in HSE06 and in PBEsol in 63, each at that method's own lattice constants. Its distances and stretching constants are given for the large supercell in r²SCAN, and for the small one in the other two.", "In each of those, force constants were calculated for the guest and its first neighbours, and for any far-moved or spin-bearing atoms and their neighbours, by moves of ±0.02 Å, with symmetry used for equivalent atoms. In r²SCAN's small supercell that was done for the nearest 15 atoms, out to about the second neighbours, and every method takes the outer ones' part from there. HSE06 and PBEsol take the change from the small supercell to the large one from r²SCAN. Further out, to about 9 Å, the change in the force constants comes from the defect's strain and the pure crystal's third-order constants.", "Each phonon's rate of scattering is the T-matrix's, which holds to all orders for one defect in an endless crystal (after Mingo and others, 2010). It's averaged over the defect's orientations, multiplied by the concentration, and added to the phonon's other rates. A rate that is given for a frequency is a weighted mean over the phonons within about 12% of it, each scaled to it as the fourth power (or within about 20% and as the square, for the pure crystal's). So near a sharp resonance it can be far from the rate at that very frequency. Mass and bonds interfere, so their separate parts don't add up to the whole. A resonance here is a frequency at which one scattering channel's phase shift rises through an odd multiple of π/2, where that channel scatters as strongly as it can. It may be sharp or very broad, and is counted only if the shift goes on by at least 0.1π before it falls back. The shifts are found with the crystal's spectrum smoothed over about 0.2% of its highest frequency, so a resonance that needs a sharper feature of that spectrum, such as a flat band's edge, isn't counted. In 200 tests on coarser grids of frequencies and wavevectors, 96% gave the same result within 3%. In the others the lowest resonance moved by up to 60%, or was found on only one grid.", "The pure crystal was relaxed in each method, at 0 K and with no thermal expansion. HSE06's was relaxed in r²SCAN with the hybrid's change in the forces and stress added, as found in a supercell of 63 atoms.", "Its harmonic force constants come from moving each atom by ±0.02 Å, in r²SCAN in a supercell of 224 atoms. HSE06's and PBEsol's are those, plus the method's own difference from r²SCAN in 63 atoms. Each supercell has one k-point, away from Γ, and a cutoff of 420 eV. The dipoles' long-range part has VASP's Born charges in PBEsol, and the electronic permittivity in r²SCAN from our DFT code. It's multiplied by 1.07 in HSE06 and 0.89 in PBEsol, as fitted to their distant force constants.", "Its third- and fourth-order constants were fitted to the forces in small, randomly shaken supercells, in r²SCAN and in PBEsol. HSE06 has no fit of its own. It takes r²SCAN's, with the third order multiplied by 0.97, the ratio of the two methods' cubic forces in one shaken supercell.", "The conductivity is the lattice's alone, with three-phonon, four-phonon and natural isotope scattering, and is a mean over directions unless one is named. Relaxation times were summed over a mesh of 4,761 wavevectors, except in the three lowest branches, which our own script summed over 6,000 distinct ones that crowd towards Γ. There the three- and four-phonon rates are interpolated, with the three-phonon ones near Γ calculated on meshes two and four times as fine. For longer waves than were calculated, both are taken to fall as the square of the frequency. What the full solution of the Boltzmann equation adds to the relaxation times' result was taken from a mesh of 729 wavevectors, and the tunnelling between branches was added."], "known_error": "This method missed our pass mark against measurements at 300 K. For 11 impurities that give few free carriers, r²SCAN's added thermal resistivity is typically off by a factor of 1.6, either way, where the mark was 1.5. The worst three are off by 2.5 to 3, and the conductivity itself typically by 22%. Of 21 pairs of their samples that differ clearly, 15 are in the right order. A twelfth impurity gave no result. No oxide is in that check. The change in the force constants is cut off beyond the nearest atoms, in every method alike. Against r²SCAN's own forces for a frozen sound wave, on ten dopants, that put the bonds' part of the scattering off by about 10% in the middle of the acoustic band, and by a typical factor of 1.5 (2.7 at worst) at the lowest frequencies tested, either way. Against published calculations of 12 defects, r²SCAN's added resistivity is within 40% for nine. For three shallow dopants it's about two to four times smaller than theirs, which we haven't explained."}, "results": {"r²SCAN": {"mean_conductivity_at_300_K_W_per_m_K": {"pure": 24.6, "1e17 per cm³": 24.6, "1e18 per cm³": 24.5, "1e19 per cm³": 23.7, "1e20 per cm³": 19.8, "1e21 per cm³": 12.3}, "defects_per_cm3_that_lower_it_by": {"a tenth": 3.5e+19, "half": 1e+21}, "with_1e20_defects_per_cm3": {"fall_at_300_K_percent": 19, "added_thermal_resistivity_at_300_K_m_K_per_kW": 9.8, "conductivity_at_300_K_with_part_of_the_scattering_W_per_m_K": {"the change of mass alone": 22.5, "the change of the bonds alone": 22.2}, "other_conductivities_W_per_m_K": {"across c, at 300 K": {"pure": 27.8, "with_defects": 21.9}, "along c, at 300 K": {"pure": 18.2, "with_defects": 15.8}, "at 200 K": {"pure": 43.5, "with_defects": 31.9}, "at 400 K": {"pure": 17.2, "with_defects": 14.6}, "at 600 K": {"pure": 10.6, "with_defects": 9.47}, "with boundaries that limit free paths to 20 nm, at 300 K": {"pure": 5.76, "with_defects": 4.93}, "with boundaries that limit free paths to 100 nm, at 300 K": {"pure": 10.4, "with_defects": 8.1}, "with boundaries that limit free paths to 1000 nm, at 300 K": {"pure": 17.0, "with_defects": 12.9}}, "below_which_half_of_the_heat_is_carried_by_relaxation_times_at_300_K": {"frequency_THz": {"pure": 1.7}, "free_path_nm": {"pure": 180}}, "mean_scattering_rates_of_phonons_at_300_K_per_ns": {"0.5 THz": {"by_the_defects": 0.016, "by_their_mass_alone": 0.0095, "by_their_bonds_alone": 0.0055, "in_the_pure_crystal": 1.8}, "1 THz": {"by_the_defects": 0.38, "by_their_mass_alone": 0.17, "by_their_bonds_alone": 0.099, "in_the_pure_crystal": 8.0}, "1.5 THz": {"by_the_defects": 3.8, "by_their_mass_alone": 1.1, "by_their_bonds_alone": 0.66, "in_the_pure_crystal": 21}, "2 THz": {"by_the_defects": 43, "by_their_mass_alone": 3.6, "by_their_bonds_alone": 6.1, "in_the_pure_crystal": 37}, "3 THz": {"by_the_defects": 61, "by_their_mass_alone": 8.1, "by_their_bonds_alone": 40, "in_the_pure_crystal": 130}, "4 THz": {"by_the_defects": 31, "by_their_mass_alone": 41, "by_their_bonds_alone": 39, "in_the_pure_crystal": 170}}}, "lowest_resonance": {"frequency_THz": 2.3}, "the_guest's_neighbours": [{"to": "3 O", "distance_Å": 2.15, "stretching_constant_eV_per_Å2": 10.9}, {"to": "1 O", "distance_Å": 2.21, "stretching_constant_eV_per_Å2": 6.7}, {"to": "1 O", "distance_Å": 2.23, "stretching_constant_eV_per_Å2": 6.4}], "Ga's_neighbours_in_the_pure_crystal": [{"to": "3 O", "distance_Å": 1.92, "stretching_constant_eV_per_Å2": 7.7}, {"to": "1 O", "distance_Å": 1.95, "stretching_constant_eV_per_Å2": 5.6}, {"to": "1 O", "distance_Å": 1.97, "stretching_constant_eV_per_Å2": 5.3}], "principal_stiffnesses_against_moving_that_atom_alone_eV_per_Å2": {"Gd": [18.7, 22.5, 22.5], "Ga in the pure crystal": [17.6, 20.7, 20.7]}}, "HSE06": {"mean_conductivity_at_300_K_W_per_m_K": {"pure": 25.5, "1e17 per cm³": 25.5, "1e18 per cm³": 25.4, "1e19 per cm³": 24.6, "1e20 per cm³": 20.7, "1e21 per cm³": 13.1}, "defects_per_cm3_that_lower_it_by": {"a tenth": 3.8e+19, "half": "over 1e21"}, "with_1e20_defects_per_cm3": {"fall_at_300_K_percent": 19, "added_thermal_resistivity_at_300_K_m_K_per_kW": 9.0, "conductivity_at_300_K_with_part_of_the_scattering_W_per_m_K": {"the change of mass alone": 23.2, "the change of the bonds alone": 23.2}, "other_conductivities_W_per_m_K": {"across c, at 300 K": {"pure": 28.7, "with_defects": 22.7}, "along c, at 300 K": {"pure": 19.1, "with_defects": 16.7}, "at 200 K": {"pure": 44.8, "with_defects": 33.3}, "at 400 K": {"pure": 17.8, "with_defects": 15.1}, "at 600 K": {"pure": 11.0, "with_defects": 9.86}, "with boundaries that limit free paths to 20 nm, at 300 K": {"pure": 5.88, "with_defects": 5.05}, "with boundaries that limit free paths to 100 nm, at 300 K": {"pure": 10.7, "with_defects": 8.37}, "with boundaries that limit free paths to 1000 nm, at 300 K": {"pure": 17.4, "with_defects": 13.3}}, "below_which_half_of_the_heat_is_carried_by_relaxation_times_at_300_K": {"frequency_THz": {"pure": 1.7}, "free_path_nm": {"pure": 180}}, "mean_scattering_rates_of_phonons_at_300_K_per_ns": {"0.5 THz": {"by_the_defects": 0.014, "by_their_mass_alone": 0.009, "by_their_bonds_alone": 0.0044, "in_the_pure_crystal": 1.7}, "1 THz": {"by_the_defects": 0.31, "by_their_mass_alone": 0.16, "by_their_bonds_alone": 0.075, "in_the_pure_crystal": 8.2}, "1.5 THz": {"by_the_defects": 2.9, "by_their_mass_alone": 1.0, "by_their_bonds_alone": 0.47, "in_the_pure_crystal": 20}, "2 THz": {"by_the_defects": 24, "by_their_mass_alone": 3.3, "by_their_bonds_alone": 3.4, "in_the_pure_crystal": 35}, "3 THz": {"by_the_defects": 59, "by_their_mass_alone": 6.8, "by_their_bonds_alone": 36, "in_the_pure_crystal": 120}, "4 THz": {"by_the_defects": 33, "by_their_mass_alone": 42, "by_their_bonds_alone": 36, "in_the_pure_crystal": 170}}}, "lowest_resonance": {"frequency_THz": 2.4}, "the_guest's_neighbours": [{"to": "3 O", "distance_Å": 2.12, "stretching_constant_eV_per_Å2": 11.6}, {"to": "1 O", "distance_Å": 2.19, "stretching_constant_eV_per_Å2": 6.7}, {"to": "1 O", "distance_Å": 2.21, "stretching_constant_eV_per_Å2": 6.5}], "Ga's_neighbours_in_the_pure_crystal": [{"to": "3 O", "distance_Å": 1.91, "stretching_constant_eV_per_Å2": 7.0}, {"to": "2 O", "distance_Å": 1.96, "stretching_constant_eV_per_Å2": 4.8}], "principal_stiffnesses_against_moving_that_atom_alone_eV_per_Å2": {"Gd": [18.9, 22.9, 22.9], "Ga in the pure crystal": [17.0, 20.2, 20.2]}}, "PBEsol": {"mean_conductivity_at_300_K_W_per_m_K": {"pure": 23.3, "1e17 per cm³": 23.3, "1e18 per cm³": 23.2, "1e19 per cm³": 22.5, "1e20 per cm³": 19.0, "1e21 per cm³": 11.9}, "defects_per_cm3_that_lower_it_by": {"a tenth": 3.8e+19, "half": "over 1e21"}, "with_1e20_defects_per_cm3": {"fall_at_300_K_percent": 19, "added_thermal_resistivity_at_300_K_m_K_per_kW": 9.9, "conductivity_at_300_K_with_part_of_the_scattering_W_per_m_K": {"the change of mass alone": 21.3, "the change of the bonds alone": 21.2}, "other_conductivities_W_per_m_K": {"across c, at 300 K": {"pure": 26.2, "with_defects": 20.8}, "along c, at 300 K": {"pure": 17.5, "with_defects": 15.2}, "at 200 K": {"pure": 41.0, "with_defects": 30.5}, "at 400 K": {"pure": 16.3, "with_defects": 13.9}, "at 600 K": {"pure": 10.2, "with_defects": 9.13}, "with boundaries that limit free paths to 20 nm, at 300 K": {"pure": 5.48, "with_defects": 4.71}, "with boundaries that limit free paths to 100 nm, at 300 K": {"pure": 9.81, "with_defects": 7.74}, "with boundaries that limit free paths to 1000 nm, at 300 K": {"pure": 16.0, "with_defects": 12.3}}, "below_which_half_of_the_heat_is_carried_by_relaxation_times_at_300_K": {"frequency_THz": {"pure": 1.6}, "free_path_nm": {"pure": 190}}, "mean_scattering_rates_of_phonons_at_300_K_per_ns": {"0.5 THz": {"by_the_defects": 0.018, "by_their_mass_alone": 0.01, "by_their_bonds_alone": 0.0056, "in_the_pure_crystal": 1.9}, "1 THz": {"by_the_defects": 0.41, "by_their_mass_alone": 0.19, "by_their_bonds_alone": 0.1, "in_the_pure_crystal": 8.4}, "1.5 THz": {"by_the_defects": 4.1, "by_their_mass_alone": 1.2, "by_their_bonds_alone": 0.68, "in_the_pure_crystal": 22}, "2 THz": {"by_the_defects": 50, "by_their_mass_alone": 4.0, "by_their_bonds_alone": 7.4, "in_the_pure_crystal": 40}, "3 THz": {"by_the_defects": 62, "by_their_mass_alone": 12, "by_their_bonds_alone": 35, "in_the_pure_crystal": 120}, "4 THz": {"by_the_defects": 32, "by_their_mass_alone": 39, "by_their_bonds_alone": 41, "in_the_pure_crystal": 190}}}, "lowest_resonance": {"frequency_THz": 2.2}, "the_guest's_neighbours": [{"to": "3 O", "distance_Å": 2.13, "stretching_constant_eV_per_Å2": 11.6}, {"to": "1 O", "distance_Å": 2.2, "stretching_constant_eV_per_Å2": 6.6}, {"to": "1 O", "distance_Å": 2.22, "stretching_constant_eV_per_Å2": 6.4}], "Ga's_neighbours_in_the_pure_crystal": [{"to": "3 O", "distance_Å": 1.91, "stretching_constant_eV_per_Å2": 6.9}, {"to": "1 O", "distance_Å": 1.96, "stretching_constant_eV_per_Å2": 5.1}, {"to": "1 O", "distance_Å": 1.97, "stretching_constant_eV_per_Å2": 4.8}], "principal_stiffnesses_against_moving_that_atom_alone_eV_per_Å2": {"Gd": [18.0, 22.1, 22.1], "Ga in the pure crystal": [16.3, 19.0, 19.0]}}}, "agreement": "At 300 K, 1e20 of these defects per cm³ lower the mean conductivity by 19% in r²SCAN, 19% in HSE06 and 19% in PBEsol. So the methods agree closely on the added resistivity, whose largest value is 1.09 times the smallest. Beside that of the Ga that it replaces, the guest's mean stiffness is 8% higher in r²SCAN, 13% higher in HSE06 and 14% higher in PBEsol. In every method the changes of mass and of the bonds scatter about equally. The lowest resonance is at 2.3 THz in r²SCAN, 2.4 THz in HSE06 and 2.2 THz in PBEsol.", "structure": {"host": {"cell_in_Å": {"r²SCAN": {"a": 3.317, "c": 25.809}, "HSE06": {"a": 3.313, "c": 25.837}, "PBEsol": {"a": 3.317, "c": 25.791}}, "sites_in_r²SCAN": [["Zn", "3a", 0.0, 0.0, -0.0004], ["In", "3a", 0.0, 0.0, 0.2153], ["Ga", "3a", 0.0, 0.0, 0.4313], ["O", "3a", 0.0, 0.0, 0.0973], ["O", "3a", 0.0, 0.0, 0.3548], ["O", "3a", 0.0, 0.0, 0.507], ["O", "3a", 0.0, 0.0, 0.9232]], "starting_structure": "a calculated one from the Materials Project"}, "the_guest's_place_in_r²SCAN_as_fractions_of_the_cell": [0.0, 0.0, 0.429], "nearby_atoms_in_r²SCAN_in_Å_from_the_guest_with_x_along_a_and_y_in_the_plane_of_a_and_b": [["Gd", 0.0, 0.0, 0.0], ["O", -1.86, 1.07, 0.02], ["O", 0.0, -2.15, 0.02], ["O", 1.86, 1.07, 0.02], ["O", 0.0, 0.0, 2.21], ["O", 0.0, 0.0, -2.23], ["Zn", -1.72, 0.99, -2.53], ["Zn", 0.0, -1.98, -2.53], ["Zn", 1.72, 0.99, -2.53], ["Ga", 1.69, -2.94, 0.06], ["Ga", 1.7, 2.94, 0.06], ["Ga", -1.7, 2.94, 0.06], ["Ga", 3.4, 0.01, 0.06], ["Ga", -3.4, 0.01, 0.06], ["Ga", -1.69, -2.94, 0.06]]}, "notes": {"on all the methods": ["These values are for this defect alone, spread at random, with no clusters or precipitates. The higher concentrations may be far more than the crystal can dissolve.", "The 4f electrons of Gd are held in the core, as many as Gd³⁺ has.", "Spin–orbit coupling is left out.", "In r²SCAN, the added resistivity at 1e20 per cm³ changes by 0.14% without the finest mesh of wavevectors, by relaxation times, and by 0.37% if the second neighbours' own force constants come from the strain alone.", "The real material's atoms are disordered, which scatters phonons strongly. This ordered model conducts much better, so a defect lowers its conductivity by a larger share.", "The pure crystal's own force constants and scattering rates were calculated once beforehand, in 1,491 core-hours, which the runs below leave out."]}, "run_times": ["r²SCAN relaxation in VASP (63 atoms): 569 s on 16 vCPUs (AMD EPYC).", "r²SCAN force constants in VASP, 2 runs (63 atoms): 876 to 3,311 s each on 16 vCPUs (AMD EPYC, Intel Xeon).", "the change in the force constants, and the supercell's stability, 4 runs: 2 to 3 s each on 4 vCPUs (AMD EPYC, Intel Xeon).", "r²SCAN relaxation in VASP (175 atoms): 2,178 s on 32 vCPUs (Intel Xeon).", "r²SCAN force constants in VASP, 4 runs (175 atoms): 2,754 to 5,072 s each on 32 vCPUs (AMD EPYC, Intel Xeon).", "the T-matrix, and the Boltzmann equation in phono3py, 3 runs: 222 to 241 s each on 16 vCPUs (AMD EPYC).", "the scattering's phase shifts, for any resonances, 3 runs: 69 to 79 s each on 16 vCPUs (AMD EPYC, Intel Xeon).", "HSE06 relaxation in VASP (63 atoms): 1,662 s on 16 vCPUs (AMD EPYC).", "HSE06 force constants in VASP, 4 runs (63 atoms): 1,911 to 2,788 s each on 16 vCPUs (AMD EPYC, Intel Xeon).", "PBEsol relaxation in VASP (63 atoms): 158 s on 16 vCPUs (Intel Xeon).", "PBEsol force constants in VASP (63 atoms): 1,187 s on 16 vCPUs (Intel Xeon)."]}